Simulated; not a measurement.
{"formula": "Cs2RbTl3Cl6", "space_group": "C2/m", "property": "orbital make-up of the electronic states", "method": {"name": "r²SCAN+rVV10, with Löwdin's projections of the states", "program": "our DFT code", "known_error": "In our tests on 61 crystals, our DFT code and VASP agreed within 0.05 eV on a centre and 1 point on a share nine times in ten, but another choice of orbitals often changes a share by 10 to 60% of itself, and typically moves a centre by 0.1 eV, or by 0.3 for an early metal's d and 0.7 for a metal's p."}, "notes": ["Our DFT code projects the states on free atoms' orbitals, made orthogonal by Löwdin's method, and our own script averages over energy, so counts and shares are approximate.", "A shell's centre is the mean energy of the middle 80% of its filled states, over all its element's atoms, and its marks are the means around their 10% and 90% points. Its count includes its share of the bonds, so a formally empty shell has one too.", "Energies are from the valence-band top, and states are counted down to −17 eV. A shell may have gaps between its marks, so its centre is a mean and needn't be a level. Weight in a distant band can pull a mark far out, and the centre too.", "The shares of the highest filled and the lowest empty state are means over any states that are degenerate with them. Those within 0.3 eV can differ, since a flatter band nearby can outweigh that state.", "The rest of the states lies in shells that aren't named, such as most elements' outer s, or in no orbital, as between the atoms. Most metals' empty p shells aren't projected on, so their neighbours' counts and shares take in part of that weight.", "The empty d shell of Cs isn't projected on, so the other atoms' shares take in part of that weight.", "These states are calculated without spin–orbit coupling, which would split Cs 5p, Rb 4p and Tl 6p.", "The remaining notes are on the crystal's structure and ground state.", "Without spin–orbit coupling, the gap in r²SCAN+rVV10 of a halide of Tl or Pb is typically about 10% too narrow.", "With spin–orbit coupling a gap in r²SCAN+rVV10 is usually too narrow, so it needn't be nearer the real one than the gap without."], "values": {"filled_shells": {"Cs 5p": {"electrons_per_atom": 6.0, "centre_eV": -6.74, "lower_mark_eV": -6.9, "upper_mark_eV": -6.4}, "Rb 4p": {"electrons_per_atom": 6.0, "centre_eV": -9.23, "lower_mark_eV": -9.3, "upper_mark_eV": -9.2}, "Tl 6s": {"electrons_per_atom": 1.9, "centre_eV": -2.99, "lower_mark_eV": -4.0, "upper_mark_eV": -0.1}, "Tl 6p": {"electrons_per_atom": 0.7, "centre_eV": null, "lower_mark_eV": null, "upper_mark_eV": -1.4}, "Cl 3p": {"electrons_per_atom": 5.6, "centre_eV": -1.4, "lower_mark_eV": -2.5, "upper_mark_eV": -0.5}}, "shares_within_0.3_eV_of_the_valence_band_top_percent": {"Cl 3p": 68, "Tl 6s": 29, "the rest": 3}, "shares_within_0.3_eV_of_the_conduction_band_bottom_percent": {"Tl 6p": 65, "Cl 3p": 2, "the rest": 32}, "shares_of_the_highest_filled_state_percent": {"Cl 3p": 68, "Tl 6s": 29, "the rest": 2}, "shares_of_the_lowest_empty_state_percent": {"Tl 6p": 63, "Cl 3p": 1, "the rest": 36}}, "structure": {"cell": {"a": 20.076, "b": 4.673, "c": 9.251, "beta": 101.2}, "sites": [["Cs", "4i", 0.3326, 0, 0.684], ["Rb", "2a", 0, 0, 0], ["Tl", "2c", 0, 0, 0.5], ["Tl", "4i", 0.334, 0, 0.1791], ["Cl", "4i", 0.1602, 0, 0.5783], ["Cl", "4i", 0.1641, 0, 0.0483], ["Cl", "4i", 0.4931, 0, 0.2486]], "relaxed_in": "r²SCAN+rVV10", "starting_structure": "a calculated one from the Alexandria database"}, "ground_state": {"method": "r²SCAN+rVV10", "program": "our DFT code", "energy_above_hull_meV_per_atom": 42, "magnetic_order": "none"}, "notes_on_the_results": {"notes": ["Part of Tl 6p lies far down, among the s bands, which pull its lower mark down to −13.7 eV, and can pull its centre too, which comes out at −3.88 eV, so neither is given as a value.", "The highest energy at which Cs 5p holds most of the states is −6.58 eV, and the next band begins 2.55 eV above that. The highest energy at which Rb 4p holds most of the states is −9.13 eV, and the next band begins 2.20 eV above that."]}, "run_times": {"this_property": ["Our DFT code, r²SCAN+rVV10 single point with density of states (12 atoms, 108 k-points, 864-point k-mesh for the density of states): 66 s on 16 vCPUs (Intel Xeon)."]}}